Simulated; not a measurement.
{"formula": "Cs3Ca2NpSe6", "space_group": "C2/m", "property": "Mössbauer parameters", "of": {"nucleus": "237Np"}, "method": {"name": "r²SCAN+rVV10", "program": "dft", "known_error": "In our tests its isomer shifts missed 6 measured ones by 6 mm/s on average, of a range of 92."}, "notes": ["The parameters are for atoms at rest. They are calculated with harder PAW data than usual. Velocities are for the γ ray of 59.54 keV. The coupling is eQVzz, for the ground level's tabulated quadrupole moment Q of +3886 mb (Stone, IAEA, INDC(NDS)-0833, 2021).", "The isomer shift is against NpAl₂, from the density at the nucleus by a straight line that is fitted to the measured shifts of 6 sites. So few sites, of which only one is in a metal, make the known error itself unsure. The one of Np(VI) was missed by 16 mm/s when it was left out of the fit. We haven't compared this nucleus's calculated couplings with measured ones.", "Spin–orbit coupling is left out, which can move the gradients at and beside Np. In our tests it moved some heavy elements' by next to nothing, and Bi's in Bi₂Se₃ by over half.", "The gradients are those of the magnetic state, whose order, uneven filling of the orbitals or slight distortion can give a site a gradient or an asymmetry that the structure's symmetry forbids.", "The remaining notes are on the crystal's structure and ground state.", "A partly filled 5f shell has several states in r²SCAN, and a calculation can end in one that is up to 0.1 eV per atom above the lowest, with another gap and another ranking of the magnetic orders.", "The ground state's moments on neptunium are the spins alone, without the orbital moments that spin–orbit coupling brings. The real moments on neptunium, and their order, may be quite different, or they may vanish.", "r²SCAN puts the filled 5f levels of neptunium too high and the empty ones too low, so the real gap may be much wider than r²SCAN's.", "r²SCAN+rVV10 can choose the wrong magnetic order, or give one to a crystal that really has none."], "values": {"sites": {"Np": {"isomer_shift_mm_per_s": -13, "quadrupole_coupling_mm_per_s": null}}}, "structure": {"cell": {"a": 7.378, "b": 12.761, "c": 8.66, "beta": 106.39}, "sites": [["Cs", "2a", 0, 0, 0], ["Cs", "4g", 0, 0.3255, 0], ["Ca", "4h", 0, 0.1658, 0.5], ["Np", "2d", 0, 0.5, 0.5], ["Se", "4i", 0.2523, 0, 0.6908], ["Se", "8j", 0.2182, 0.3439, 0.6864]], "relaxed_in": "r²SCAN+rVV10", "starting_structure": "a calculated one from the Alexandria database"}, "ground_state": {"method": "r²SCAN+rVV10", "program": "dft", "energy_above_hull_meV_per_atom": 37, "magnetic_order": "antiferromagnetic"}, "notes_on_the_results": {"notes": ["At Np the calculation gives a quadrupole coupling eQVzz of −9.84 mm/s, from Vzz = −5.03 along b and η = 0.86, with Vzz in 10²¹ V/m².", "No quadrupole coupling is given as a value, since the f shell may be partly filled, and this calculation can't be relied on for which of its orbitals are filled.", "No hyperfine field is given, since at Np it usually comes mostly from the 5f electrons' orbital moment, which needs spin–orbit coupling."]}, "run_times": {"this_property": ["r²SCAN+rVV10 single point with electric field gradients (24 atoms, 60 k-points, spin-polarised, 800 eV cutoff): 11 min on 16 vCPUs (AMD EPYC)."]}}